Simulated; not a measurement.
{"formula": "K2CdO2", "space_group": "Pbcn", "property": "point defect", "of": {"defect": "interstitial H"}, "method": {"name": "DD-RSH-CAM supercell at one k-point, with the atoms held where r²SCAN left them after a search in PBEsol, and corrected for its size", "program": "VASP 6.6.1, with our DFT code for the band gap and the permittivities, and pydefect 0.10.1 for the correction", "known_error": "Hydrogen's levels were 0.13 eV from measured ones on average in eight semiconductors."}, "notes": ["Charges from +1 to −1 were calculated, in a supercell of 80 atoms whose images lie 12.3 Å apart. There, at one mean-value k-point, away from Γ, VASP relaxed ten defect structures with PBEsol, and then, with r²SCAN, the best at each charge that the defect held. A relaxation stops, often at its first step in the second functional, once it is predicted to gain under 4 meV more in the first or 8 meV in the second, and that gain is counted. One that runs out of steps may have up to 50 meV left. The size correction (after Kumagai and Oba) uses a static permittivity of 8.4 to 11.5 by axis.", "Only its likeliest places were calculated, so a lower one may have been missed.", "The remaining notes are on the crystal's structure and ground state.", "The gap of an oxide of Zn, Cd, In or tetravalent Sn in r²SCAN is often half the real one."], "caution": "Some of these results are doubtful; see the notes after them.", "values": {"stable_charges": null, "transition_levels": null}, "structure": {"cell": {"a": 9.974, "b": 6.173, "c": 6.196}, "sites": [["K", "8d", 0.1554, 0.102, 0.1087], ["Cd", "4c", 0, 0.5388, 0.25], ["O", "8d", 0.0992, 0.3003, 0.4794]], "relaxed_in": "r²SCAN", "starting_structure": "a measured one from the Crystallography Open Database"}, "ground_state": {"method": "r²SCAN", "program": "our DFT code", "energy_above_hull_meV_per_atom": 0, "magnetic_order": "none"}, "notes_on_the_results": {"notes": ["VASP then ran DD-RSH-CAM on three of the defect's structures and on the perfect cell, with the atoms held. Those are the states that were stable in r²SCAN or might become so, and the hybrid hasn't tested any other charge. The valence-band top is the perfect cell's highest level, moved by r²SCAN's step from its k-point to the true top, and the gap of 4.3 eV is DD-RSH-CAM's by our DFT code. DD-RSH-CAM's share of exact exchange falls from 100% at short range to 30% at long range, which is the inverse of the crystal's electronic permittivity, and is half way between at 0.4 Å.", "Its levels in DD-RSH-CAM aren't settled, since at a charge of 0 a carrier has a wide orbital, which in so small a cell gains up to 0.5 eV too much by exchange with itself.", "Counting from the valence-band top, the study from r²SCAN's energies, in HSE06's gap of 2.7 eV, has (+1/0) not settled.", "These further numbers aren't settled. By DD-RSH-CAM's own states, at +1, 0 and −1, (+1/0) lies 0.29 eV below the conduction-band bottom, and (0/−1) lies 0.01 eV below the conduction-band bottom. The energy of an electron in a wide orbital depends on the cell. At its one k-point, the perfect crystal's lowest empty level lies 0.43 eV above the conduction-band bottom, and the electron gains up to 0.46 eV by exchange with itself.", "The remaining notes are on the crystal's structure and ground state.", "Learned potentials relaxed some other structures of this formula and put them higher, and DFT didn't calculate them, so one may still be lower."]}, "run_times": {"this_property": ["Our DFT code, r²SCAN DFPT permittivity and Born charges with their ground state (20 atoms, 36 k-points, further k-points of its own for the field's response): 5 s on one H100 GPU.", "Our DFT code, RPA@r²SCAN dielectric matrix at one q-point with its ground state (20 atoms, 2 k-points, 1,591 empty bands, 150 eV screening cutoff): 80 s on 16 vCPUs (Intel Xeon).", "Our DFT code, DD-RSH-CAM single point (20 atoms, 24 k-points): 84 s on 16 vCPUs (Intel Xeon).", "Our DFT code, r²SCAN single point (20 atoms, 24 k-points): 21 s on 4 vCPUs (Intel Xeon).", "Our DFT code, HSE06 single point (20 atoms, 24 k-points): 69 s on 16 vCPUs (AMD EPYC).", "Our DFT code, r²SCAN single point with band energies (20 atoms, 75 k-points, bands at 4 k-points): 37 s on 4 vCPUs (Intel Xeon).", "Our DFT code, r²SCAN DFPT Γ-point phonons, permittivity and Born charges with their ground state (20 atoms, 36 k-points, further k-points of its own for the field's response): 97 s on 16 vCPUs (AMD EPYC).", "pydefect, finite-size charge corrections, 16 runs: 1 to 5 s each on 4 vCPUs, summing to 36 s.", "Its runs, timed or not, include those on the perfect crystal, and the semilocal search for the defect's structures."]}}